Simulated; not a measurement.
{"formula": "Cs2Pb2TeSe2", "space_group": "C2/m", "property": "band gap", "method": {"name": "HSE06, without phonons or spin–orbit coupling, but for the values that name the coupling", "program": "dft", "known_error": "In our tests on 56 compounds of Tl, Pb or Bi, HSE06 without spin–orbit coupling missed the measured gap by 0.5 eV on average, and was usually too wide."}, "notes": ["The change that spin–orbit coupling makes to the gap is from HSE06 made self-consistent with it.", "In our tests on 16 gaps under 4 eV, HSE06 with the coupling was 0.2 eV narrower than measured on average, and it can be 1 eV narrower in an ionic crystal.", "The remaining notes are on the crystal's structure and ground state.", "The ground state's two gaps alone don't show whether spin–orbit coupling has inverted the bands."], "caution": "Some of these results are doubtful; see the notes after them.", "structure": {"cell": {"a": 13.896, "b": 4.272, "c": 10.37, "beta": 118.81}, "sites": [["Cs", "4i", 0.4388, 0, 0.6593], ["Pb", "4i", 0.2416, 0, 0.128], ["Te", "2a", 0, 0, 0], ["Se", "4i", 0.1829, 0, 0.6683]], "relaxed_in": "r²SCAN+rVV10", "starting_structure": "a calculated one from the Alexandria database"}, "values": {"band_gap_eV": 0.78, "gap_type": "direct", "valence_top_at": "Γ", "conduction_bottom_at": "Γ", "least_direct_gap_eV": 0.78, "band_gap_with_spin_orbit_eV": 0.57, "least_direct_gap_with_spin_orbit_eV": 0.57}, "ground_state": {"method": "r²SCAN+rVV10", "program": "dft", "energy_above_hull_meV_per_atom": 47, "band_gap_eV": 0.46, "band_gap_with_spin_orbit_eV": 0.28, "magnetic_order": "none"}, "notes_on_the_results": {"notes": ["In so narrow a gap the coupling may have inverted the bands, which this calculation doesn't check."]}, "run_times": {"this_property": ["HSE06 single point with band energies, 3 runs (7 atoms): from 12 s (24 k-points, bands at 3 k-points) to 30 s (81 k-points, bands at 5 k-points) on 16 vCPUs (Intel Xeon), summing to 62 s.", "HSE06+SOC single point (7 atoms, 36 k-points): 1.7 min on 16 vCPUs (Intel Xeon).", "HSE06+SOC single point with band energies (7 atoms, 36 k-points, bands at 5 k-points): 2.0 min on 16 vCPUs (Intel Xeon).", "Together these used 75 vCPU-minutes."]}}